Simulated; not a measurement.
{"property": "adsorption energy beyond DFT", "adsorbate": "AlMe3", "adsorbate_name": "trimethylaluminium", "adsorbate_formula": "C3H9Al", "surface": "a free monolayer of h-BN", "series": ["Adsorption of the methylaluminium chlorides on a free monolayer of h-BN, changing the number of Cl", "Adsorption of compounds of Al on a free monolayer of h-BN, changing the ligands", "Adsorption of the compounds MMe3 on a free monolayer of h-BN, changing the central atom M", "Adsorption of AlMe3 on layered materials, changing the material"], "definition": "The energy of the slab with one adsorbate, less those of the relaxed clean slab and the free adsorbate, so that a negative one means binding. It has no zero-point, thermal or spin–orbit term.", "slab": "The sheet has the bulk crystal's lattice, and one atom is held so that it can't drift. Its cell has 25 B and 25 N, and one adsorbate on one side, which is 0.74 per nm².", "structures": "A value beyond DFT is from single points in our DFT code on r²SCAN+rVV10's lattice and structures, and not at its own minimum. The structure with the adsorbate is the lowest found in which it stays whole, from poses that learned potentials proposed. Its Al is near enough to the surface's N for a long or partial bond.", "methods": {"RPA": "Exact exchange and the RPA's correlation on PBEsol's orbitals, with PAW, cutoffs of 570 eV for the orbitals and 200 eV for the response, and our DFT code's own corrections for that cutoff and for the mesh. It takes the whole slab, without spin, in a cell 16 Å high, with the Γ point, and the free adsorbate in a box. rSE adds renormalised single excitations.", "CCSD(T)-corrected": "The slab's value in RPA+rSE, plus CCSD(T)'s less RPA+rSE's on the slab's atoms that lie round the adsorbate, which are cut alike from the clean slab. With H on their 15 cut bonds they make the cluster H15B13N12. CCSD(T) is MP2, extrapolated from triple- and quadruple-zeta sets with half of the counterpoise correction, plus its difference from MP2 in the smaller set, with frozen cores, frozen natural orbitals and a tolerance of 1 meV. The sets are correlation-consistent, with diffuse functions on N. The cluster's RPA is extrapolated like its MP2, and its functionals take the larger set.", "the functionals": "Plane-wave PAW DFT in our DFT code, with a dipole correction and Gaussian smearing of 0.01 eV, extrapolated to none. r²SCAN+rVV10 relaxed the slabs at a cutoff of 570 eV with the Γ point. rev-vdW-DF2, RPBE-D3, HSE06-D3 and ωB97M-V are self-consistent single points on those structures, at 510 eV (570 for ωB97M-V). D3 is the dftd3 library's, with zero damping for RPBE and Becke–Johnson damping for HSE06. VASP 6.6.1 repeated the main single points at 600 eV, from two starts of the spins and with a free moment. The free adsorbate is in a box, at Γ, relaxed from a conformer that the learned potential OrbMol chose. Our DFT code's cutoffs are the middle of a smooth edge, and its single points have its search for lower electronic states. The slab's runs have no spin, and that with the adsorbate was tested for a magnetic state."}, "known_errors": {"beyond DFT": "This sort of face and adsorbate is unchecked against measurements. In tests of convergence alone, a finer mesh or a higher response cutoff moved the RPA by 0.01 eV (1%) on average. A larger cluster moved the corrected value by 0.01 eV (1%). It also keeps the difference between RPA+rSE in plane waves and in Gaussians, which was 0.02 eV (2%) on average and 0.09 eV at most.", "the functionals": "Against 9 measured energies of hydrocarbons, N₂ and CO on graphite or graphene, r²SCAN+rVV10 passed our check. It missed them by 0.01 eV on average (3% of their mean), and changes between like cases by 0.02 eV (7%). The other methods' errors in the energies were 6% in rev-vdW-DF2 and 6% in RPBE-D3. None of those adsorbates had Al, so this case counts as unchecked. In 76 adsorptions of molecules on silicon and, less often, its oxide and nitride, mostly weak ones, the mean differences from our values corrected to CCSD(T) were 8% (0.05 eV) for r²SCAN+rVV10, 10% for rev-vdW-DF2, 12% for ωB97M-V, 15% for RPBE-D3 and 17% for HSE06-D3. In 70 random cases, two searches that were at least as thorough as this one differed by over 0.05 eV in five (by up to 1.2 eV, or about 50%), and in a sixth only one of them found a minimum with the molecule whole. So a lower structure is missed in a few per cent or more. In 25 cases, 1.3 to 2 times the area moved the energy by 0.02 eV on average (1%), and 0.19 at most. In 27 cases on nine crystalline faces, a slab half as thick again moved it by 0.01 eV on average (1%) and 0.08 at most, but on rutile TiO₂(110) the thickness moved it by up to 0.3 eV (12%)."}, "notes": ["The energies count from a single molecule, but its vapour can be largely dimers or larger clusters, from which it would bind less strongly."], "adsorption_energy_eV": {"CCSD(T)-corrected": -0.51, "RPA+rSE": -0.56, "RPA": -0.4, "r²SCAN+rVV10": -0.59, "rev-vdW-DF2": -0.52, "RPBE-D3": -0.48, "HSE06-D3": -0.59, "ωB97M-V": -0.68}, "agreement": "All the methods agree on the sign.", "by_how_much_each_binds_more_than_that_CCSD(T)_value_percent": {"RPA+rSE": 10, "RPA": -22, "r²SCAN+rVV10": 16, "rev-vdW-DF2": 2, "RPBE-D3": -6, "HSE06-D3": 16, "ωB97M-V": 33}, "parts_of_RPA+rSE_eV": {"without_correlation": 0.65, "RPA_correlation": -1.05, "single_excitations": -0.16}, "the_cluster": {"adsorption_energy_on_it_alone_eV": {"r²SCAN+rVV10": -0.5, "ωB97M-V": -0.56, "Hartree–Fock": 0.43, "MP2": -0.51, "RPA": -0.33, "RPA+rSE": -0.49, "CCSD(T)": -0.44}, "the_slab's_CCSD(T)_value_with_r²SCAN+rVV10_in_place_of_RPA+rSE_eV": -0.53, "whole_counterpoise_correction_of_extrapolated_MP2_eV": 0.004, "largest_T1_diagnostic": 0.014, "structure": {"about": "In Å, with z along the outward normal. The cluster's last 15 H are its caps.", "adsorbate": ["Al 0.00 0.00 0.00", "C 1.92 0.19 0.37", "H 2.53 -0.66 0.05", "H 2.02 0.24 1.47", "H 2.39 1.10 -0.02", "C -1.13 1.57 0.37", "H -0.70 2.52 0.06", "H -1.22 1.62 1.46", "H -2.15 1.52 -0.02", "C -0.80 -1.76 0.37", "H -1.84 -1.86 0.05", "H -0.24 -2.62 -0.02", "H -0.80 -1.87 1.46"], "cluster": ["B 2.51 -1.44 -2.74", "B 1.27 0.73 -2.65", "B 0.00 2.89 -2.73", "B 3.76 0.72 -2.77", "B 2.51 2.89 -2.74", "B -2.49 -1.44 -2.74", "B -3.75 0.72 -2.74", "B -5.00 2.89 -2.76", "B -1.24 -3.61 -2.77", "B 0.00 -1.46 -2.65", "B -1.26 0.73 -2.65", "B -2.50 2.89 -2.77", "B 1.26 -3.61 -2.74", "N 2.50 0.00 -2.76", "N 1.26 2.16 -2.71", "N 0.01 4.33 -2.75", "N 3.76 2.17 -2.76", "N -3.74 -2.16 -2.75", "N -1.24 -2.16 -2.76", "N -2.49 0.00 -2.71", "N -3.75 2.17 -2.76", "N 0.01 -4.33 -2.76", "N 1.25 -2.16 -2.71", "N 0.01 0.00 -2.47", "N -1.24 2.16 -2.76", "H 3.54 -2.04 -2.75", "H 4.79 0.13 -2.77", "H 2.51 4.08 -2.75", "H -4.78 0.13 -2.75", "H -6.03 2.29 -2.76", "H -5.00 4.08 -2.76", "H -2.28 -4.20 -2.77", "H -2.49 4.08 -2.77", "H 2.29 -4.20 -2.75", "H -0.87 4.83 -2.76", "H 0.88 4.84 -2.75", "H 4.63 2.67 -2.76", "H -4.62 -1.66 -2.75", "H -3.74 -3.17 -2.76", "H 0.01 -5.34 -2.76"]}}, "run_times": ["r²SCAN+rVV10 and ωB97M-V on capped clusters or the free adsorbate, in a quadruple-zeta basis, in our DFT code (53 atoms): 14 s on one H200.", "r²SCAN+rVV10 and ωB97M-V on capped clusters or the free adsorbate, in a quadruple-zeta basis, in our DFT code (13 atoms): 4 s on 16 vCPUs (AMD EPYC).", "MP2 on capped clusters or the adsorbate, in triple- and quadruple-zeta bases, in our DFT code (53 atoms): 214 s on one H200.", "MP2 on capped clusters or the adsorbate, in triple- and quadruple-zeta bases, in our DFT code (13 atoms): 5 s on 16 vCPUs (AMD EPYC).", "the RPA on PBEsol's orbitals, for capped clusters or the adsorbate, in triple- and quadruple-zeta bases, in our DFT code (53 atoms): 201 s on one H200.", "the RPA on PBEsol's orbitals, for capped clusters or the adsorbate, in triple- and quadruple-zeta bases, in our DFT code (13 atoms): 6 s on 16 vCPUs (AMD EPYC).", "CCSD(T) on capped clusters or the free adsorbate, in a triple-zeta basis, in our DFT code (53 atoms): 47 s on one H200.", "CCSD(T) on capped clusters or the free adsorbate, in a triple-zeta basis, in our DFT code (13 atoms): 8 s on 16 vCPUs (AMD EPYC).", "the RPA on PBEsol's orbitals, in our DFT code, 2 runs (50 to 63 atoms): 25 to 31 s each on one H200.", "the RPA on PBEsol's orbitals, for the free adsorbate, in our DFT code (13 atoms): 27 s on one H100."]}